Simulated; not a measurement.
{"material": "amorphous SiO₂/largely crystalline HfO₂ with an oxide layer of 75% Zr and 25% Nb", "family": "dipole layers between amorphous silica and largely crystalline hafnia", "design": {"dopant": "Nb", "codopant": "Zr", "share": 75}, "added_cations_1e14_per_cm2": {"Nb": 1.81, "Zr": 5.44}, "method": "Learned potentials made this structure. NEP89 quenched the two films, and PET-MAD relaxed them, and then, with every mass set to 25 u, melted the middle of the stack at 5000 K, held it at 3200 K for 4.5 ps, cooled it to 1400 K in 9 ps and then to 100 K, and relaxed it. r²SCAN at 500 eV (PAW, Γ point, dipole correction) then relaxed it for up to 12 steps, towards 0.12 eV/Å. Atoms tagged 0 stayed where the potentials put them, and those tagged 2 moved as one body. The undoped stacks' and crystalline oxides' values were calculated beforehand in the DFT code, with the same PAW files. A threshold shift is the vacuum step of a blank, which is the same stack with a layer of HfO₂, less this stack's.", "check_against_measurements": "This method missed its check: for six elements, differences between mean shifts were 0.32 V off, where 0.25 was allowed and predicting no change gives 0.44. That supports a large change's direction, and not its size. The other quantities are unchecked. No measured shift was compared for Nb. No measured shift was compared for Zr.", "limits": "There is no silicon channel, gate metal or fixed charge, and the layer was put at the interface by hand. The potentials have no explicit long-range electrostatics. PET-MAD's energies favour large dipoles more than r²SCAN's do, so it probably exaggerates differences between layers. The slab's free faces can set its gap. The melt's height is fixed by an assumed volume for each oxide, which the added thickness mostly repeats.", "note": "This is one small glass. Its step scatters from glass to glass by 0.6 to 1.2 V, depending on the layer, so only the mean of many is a prediction. A state's shares are as the DFT code divides it among the atoms, and another division would give other shares.", "zero_of_the_shifts": "The blank only adds HfO₂ to HfO₂, which should shift nothing, yet its vacuum step lies 0.26 ± 0.05 V from that of the stack with no layer, for an unknown cause. So the zero of these shifts is unsure by about that much, and those from the blank were mostly more negative than the measured ones. This layer's mean shift is negative from the blank and positive from the stack with no layer, so the calculation doesn't show which way it moves a threshold.", "threshold_shift_of_all_cells_V": {"mean": -0.087, "standard_error": 0.065, "cells": 128, "mean_from_the_stack_with_no_layer": 0.178}, "r2SCAN": {"vacuum_step_hafnia_less_silica_eV": 0.587, "slab_gap_eV": 3.184, "highest_filled_state_shares": {"O": 0.95, "Si": 0.0, "Hf": 0.05, "Zr": 0.0, "Nb": 0.0}, "lowest_empty_state_shares": {"O": 0.59, "Si": 0.4, "Hf": 0.0, "Zr": 0.0, "Nb": 0.0}, "threshold_shift_V": -2.377, "largest_force_left_eV_per_angstrom": 0.06, "dopants": {"Nb": {"effective_coordination_number": 4.68, "oxygen_bond_angstrom": 1.931, "share_of_its_oxygens_on_Si": 0.1, "share_of_its_oxygens_on_Hf": 0.3}, "Zr": {"effective_coordination_number": 4.64, "oxygen_bond_angstrom": 2.053, "share_of_its_oxygens_on_Si": 0.11, "share_of_its_oxygens_on_Hf": 0.59}}, "Si_O_Si_bridges": 45, "oxygens_on_one_Si": 5, "O_O_bonds": 0}, "structure_from_the_learned_potentials": {"cell_angstrom": [10.5, 10.5, 30.0], "elements": "O O Si O Si O Si O O O O Si O Si O O Si O O O O O O Si O O O O Si O O O Si Si Si O O Si O O Si O Si O O Si Si O O Si O Si Si O Si Si O O O O O O O O O O O Si O O Si Si Hf O O Hf O Hf Hf O O O O O O Hf O Hf O O O O O Hf Hf O Hf Hf O O Hf Hf O O Hf Hf Hf O O Hf O Hf O O O O O O Hf Hf O O O Hf O Hf O O O O O O O O O O O O Hf O O O Hf Hf O Zr O Nb O O O Nb O Zr O O Zr O O O O O O Zr Zr O O Zr O", "tags": "1110001100010010101011111100111101111010010011000101000010111001101101012222221122122222112122221221112112112121112222121212112111211111211211211111111111111111111111111", "positions_angstrom": [[7.098, 2.394, 10.607], [3.319, 5.368, 10.19], [0.539, 6.142, 11.126], [10.055, 2.446, 9.279], [4.059, 4.326, 6.329], [10.076, 6.903, 8.121], [3.228, 6.496, 11.383], [7.858, 2.971, 12.941], [9.13, 8.247, 6.242], [6.52, 6.773, 8.084], [8.006, 0.011, 6.174], [4.438, 9.143, 11.019], [5.602, 4.932, 6.263], [1.937, 6.441, 6.021], [0.992, 7.3, 10.068], [5.473, 0.71, 6.911], [5.978, 5.6, 12.276], [7.048, 4.171, 8.316], [8.728, 8.616, 12.715], [9.766, 10.467, 8.027], [9.395, 0.377, 10.465], [5.615, 8.347, 10.216], [4.073, 0.069, 10.222], [2.869, 0.983, 9.724], [4.864, 3.187, 9.579], [0.932, 4.154, 13.97], [3.003, 5.303, 5.483], [2.064, 6.485, 7.646], [9.032, 10.107, 13.24], [6.809, 2.944, 15.389], [2.339, 2.847, 9.879], [4.464, 6.172, 12.346], [3.913, 1.186, 6.755], [8.347, 7.426, 11.73], [6.434, 3.645, 9.801], [5.5, 1.658, 12.708], [1.819, 6.157, 12.131], [9.46, 9.825, 6.537], [6.319, 4.899, 10.836], [7.665, 1.368, 8.369], [1.809, 9.397, 6.278], [8.064, 7.732, 10.134], [6.841, 5.403, 7.26], [6.835, 9.361, 8.287], [9.609, 6.399, 11.758], [0.625, 3.128, 10.288], [6.793, 7.977, 9.143], [0.389, 10.054, 5.753], [3.007, 0.001, 6.046], [7.012, 1.82, 12.193], [3.948, 2.685, 6.037], [3.524, 4.044, 9.34], [1.074, 7.456, 8.482], [0.328, 6.162, 5.716], [9.141, 1.09, 9.043], [9.542, 6.713, 6.594], [0.23, 6.334, 15.341], [3.537, 4.511, 7.81], [4.574, 9.577, 12.53], [7.64, 0.514, 17.008], [0.486, 4.699, 10.345], [3.166, 1.264, 8.201], [1.465, 8.93, 7.841], [0.475, 2.274, 11.636], [3.258, 8.021, 10.876], [2.218, 7.992, 5.516], [7.879, 0.488, 12.505], [7.296, 3.842, 14.17], [8.254, 5.712, 6.481], [1.523, 0.364, 10.329], [6.946, 0.243, 7.417], [0.242, 0.68, 11.32], [9.894, 8.821, 24.08], [2.89, 2.324, 22.511], [8.139, 4.728, 24.506], [8.143, 0.914, 22.991], [9.888, 2.326, 22.508], [4.641, 0.914, 22.994], [6.205, 2.275, 17.119], [8.143, 1.116, 20.848], [2.89, 7.572, 22.494], [1.142, 9.966, 24.512], [8.267, 8.894, 20.36], [8.145, 9.97, 24.512], [9.892, 5.044, 22.692], [6.393, 8.823, 24.084], [6.391, 10.299, 22.702], [1.144, 6.16, 22.974], [4.6, 3.627, 17.136], [8.182, 6.384, 20.832], [4.639, 9.969, 24.517], [1.191, 6.512, 20.883], [9.897, 7.572, 22.492], [2.892, 3.577, 24.092], [6.391, 3.58, 24.088], [8.14, 2.284, 24.464], [2.954, 2.276, 20.394], [9.89, 3.578, 24.09], [9.893, 10.298, 22.696], [3.265, 6.319, 18.602], [4.659, 10.322, 19.058], [8.445, 5.078, 19.086], [4.643, 2.282, 24.468], [8.088, 3.71, 20.706], [6.428, 7.613, 20.264], [1.142, 0.913, 22.99], [9.818, 2.506, 20.358], [9.525, 1.42, 18.669], [1.142, 7.524, 24.45], [10.043, 7.767, 20.449], [1.142, 4.722, 24.508], [2.872, 2.235, 17.136], [4.74, 3.625, 20.37], [4.582, 1.055, 20.824], [6.392, 5.045, 22.686], [8.145, 7.53, 24.445], [6.387, 2.325, 22.507], [2.894, 5.042, 22.694], [2.962, 7.462, 20.216], [8.143, 6.163, 22.972], [9.636, 2.721, 15.9], [4.643, 4.726, 24.508], [1.24, 0.867, 16.834], [2.892, 8.821, 24.082], [1.102, 1.582, 20.869], [8.132, 10.454, 19.081], [1.138, 2.279, 24.465], [4.648, 6.338, 20.836], [2.724, 3.406, 18.818], [4.637, 8.798, 20.388], [6.394, 7.575, 22.494], [1.208, 8.903, 19.979], [6.869, 3.607, 18.509], [2.796, 0.82, 18.925], [9.789, 9.495, 17.888], [3.318, 8.966, 18.114], [4.646, 7.529, 24.445], [1.323, 8.207, 16.867], [6.482, 2.598, 20.448], [2.892, 10.297, 22.698], [3.118, 6.238, 15.302], [6.413, 6.16, 18.878], [4.642, 6.161, 22.973], [1.406, 9.782, 18.155], [4.624, 0.957, 17.139], [9.848, 7.319, 16.82], [3.42, 2.244, 14.929], [10.114, 4.549, 15.408], [6.349, 1.143, 19.034], [7.047, 6.775, 12.408], [5.998, 4.658, 13.582], [3.256, 7.904, 16.168], [9.608, 6.855, 18.787], [4.468, 0.433, 14.059], [0.078, 10.391, 12.673], [3.27, 9.329, 15.021], [6.674, 9.108, 16.387], [10.167, 4.134, 19.406], [6.015, 10.281, 14.91], [8.518, 4.859, 14.436], [9.201, 10.337, 14.807], [1.714, 3.824, 16.382], [5.115, 7.856, 16.424], [9.667, 0.896, 16.475], [2.681, 4.25, 14.792], [8.156, 7.942, 16.041], [9.183, 5.23, 17.049], [4.655, 4.93, 18.789], [6.446, 9.126, 18.533]]}, "structure_after_r2SCAN": {"cell_angstrom": [10.5, 10.5, 30.0], "elements": "O O Si O Si O Si O O O O Si O Si O O Si O O O O O O Si O O O O Si O O O Si Si Si O O Si O O Si O Si O O Si Si O O Si O Si Si O Si Si O O O O O O O O O O O Si O O Si Si Hf O O Hf O Hf Hf O O O O O O Hf O Hf O O O O O Hf Hf O Hf Hf O O Hf Hf O O Hf Hf Hf O O Hf O Hf O O O O O O Hf Hf O O O Hf O Hf O O O O O O O O O O O O Hf O O O Hf Hf O Zr O Nb O O O Nb O Zr O O Zr O O O O O O Zr Zr O O Zr O", "tags": "1110001100010010101011111100111101111010010011000101000010111001101101012222221122122222112122221221112112112121112222121212112111211111211211211111111111111111111111111", "positions_angstrom": [[7.203, 2.395, 10.591], [3.386, 5.407, 10.199], [0.58, 6.161, 11.109], [10.055, 2.446, 9.279], [4.059, 4.326, 6.329], [10.076, 6.903, 8.121], [3.301, 6.408, 11.518], [8.136, 3.148, 12.791], [9.13, 8.247, 6.242], [6.52, 6.773, 8.084], [8.006, 0.011, 6.174], [4.527, 9.133, 11.104], [5.602, 4.932, 6.263], [1.937, 6.441, 6.021], [1.063, 7.33, 10.064], [5.473, 0.71, 6.911], [6.114, 5.57, 12.357], [7.048, 4.171, 8.316], [8.771, 8.678, 12.691], [9.766, 10.467, 8.027], [9.392, 0.364, 10.454], [5.556, 8.301, 10.142], [4.023, 0.014, 10.269], [2.875, 0.966, 9.725], [4.905, 3.214, 9.603], [1.627, 4.117, 14.001], [3.003, 5.303, 5.483], [2.064, 6.485, 7.646], [9.212, 10.111, 13.303], [7.396, 2.958, 15.364], [2.361, 2.871, 9.871], [4.513, 5.892, 12.456], [3.913, 1.186, 6.755], [8.376, 7.49, 11.712], [6.489, 3.646, 9.834], [5.773, 1.766, 12.794], [1.828, 6.112, 12.13], [9.46, 9.825, 6.537], [6.416, 4.874, 10.896], [7.665, 1.368, 8.369], [1.809, 9.397, 6.278], [8.078, 7.798, 10.117], [6.841, 5.403, 7.26], [6.835, 9.361, 8.287], [9.633, 6.45, 11.697], [0.637, 3.143, 10.279], [6.793, 7.977, 9.143], [0.389, 10.054, 5.753], [3.007, 0.001, 6.046], [7.249, 1.922, 12.225], [3.948, 2.685, 6.037], [3.561, 4.067, 9.361], [1.074, 7.456, 8.482], [0.328, 6.162, 5.716], [9.141, 1.09, 9.043], [9.542, 6.713, 6.594], [0.822, 6.299, 15.286], [3.537, 4.511, 7.81], [4.937, 9.661, 12.522], [8.265, 0.538, 17.014], [0.504, 4.72, 10.309], [3.166, 1.264, 8.201], [1.465, 8.93, 7.841], [0.479, 2.284, 11.622], [3.366, 7.984, 11.205], [2.218, 7.992, 5.516], [8.156, 0.641, 12.626], [7.777, 3.928, 14.16], [8.254, 5.712, 6.481], [1.492, 0.395, 10.258], [6.946, 0.243, 7.417], [0.248, 0.69, 11.294], [10.582, 8.771, 24.092], [3.578, 2.274, 22.523], [8.827, 4.678, 24.519], [8.83, 0.863, 23.004], [10.576, 2.276, 22.52], [5.329, 0.863, 23.007], [6.826, 2.273, 17.119], [8.828, 1.061, 20.841], [3.578, 7.521, 22.507], [1.83, 9.915, 24.524], [8.947, 8.837, 20.338], [8.833, 9.92, 24.524], [10.58, 4.994, 22.704], [7.08, 8.772, 24.096], [7.078, 10.248, 22.714], [1.831, 6.109, 22.987], [5.222, 3.609, 17.151], [8.879, 6.33, 20.836], [5.326, 9.919, 24.529], [1.882, 6.456, 20.882], [10.585, 7.522, 22.504], [3.58, 3.527, 24.105], [7.079, 3.53, 24.1], [8.827, 2.234, 24.476], [3.629, 2.221, 20.422], [10.578, 3.528, 24.102], [10.581, 10.248, 22.708], [3.981, 6.321, 18.584], [5.33, 10.284, 19.059], [9.126, 5.007, 19.104], [5.331, 2.232, 24.48], [8.766, 3.655, 20.705], [7.124, 7.579, 20.271], [1.83, 0.862, 23.002], [10.498, 2.442, 20.36], [10.168, 1.402, 18.626], [1.829, 7.473, 24.462], [10.722, 7.68, 20.464], [1.83, 4.672, 24.52], [3.473, 2.194, 17.201], [5.424, 3.569, 20.38], [5.261, 0.995, 20.831], [7.08, 4.995, 22.699], [8.832, 7.479, 24.458], [7.075, 2.274, 22.52], [3.581, 4.992, 22.706], [3.644, 7.409, 20.235], [8.83, 6.112, 22.985], [10.286, 2.621, 15.713], [5.331, 4.676, 24.52], [1.853, 0.822, 16.848], [3.579, 8.77, 24.094], [1.773, 1.519, 20.873], [8.788, 10.414, 19.082], [1.825, 2.229, 24.477], [5.309, 6.274, 20.836], [3.373, 3.366, 18.872], [5.327, 8.744, 20.368], [7.082, 7.525, 22.506], [1.856, 8.849, 19.98], [7.519, 3.583, 18.508], [3.444, 0.771, 18.944], [10.419, 9.469, 17.856], [3.972, 8.948, 18.111], [5.333, 7.478, 24.458], [1.963, 8.133, 16.923], [7.154, 2.548, 20.466], [3.579, 10.246, 22.711], [3.766, 6.204, 15.395], [7.091, 6.132, 18.899], [5.33, 6.111, 22.985], [2.045, 9.736, 18.171], [5.262, 0.937, 17.146], [10.502, 7.266, 16.826], [3.986, 2.184, 15.044], [10.708, 4.516, 15.363], [6.999, 1.117, 19.035], [7.033, 6.876, 12.343], [6.406, 4.76, 13.717], [3.926, 7.863, 16.257], [10.276, 6.783, 18.784], [4.939, 0.403, 14.194], [0.219, 10.35, 12.622], [3.831, 9.299, 15.101], [7.378, 9.124, 16.348], [10.849, 4.078, 19.421], [6.581, 10.252, 14.878], [9.079, 4.844, 14.398], [9.514, 10.218, 14.862], [2.322, 3.795, 16.462], [5.79, 7.899, 16.402], [10.283, 0.867, 16.459], [3.336, 4.218, 14.907], [8.77, 7.817, 16.091], [9.868, 5.119, 17.027], [5.348, 4.903, 18.824], [7.125, 9.114, 18.512]]}, "run_times": ["melt and quench of 2 cells with the learned potential PET-MAD, 64 runs (169 atoms): 2,537 to 5,374 s each on 4 vCPUs (AMD EPYC, Intel Xeon).", "r²SCAN relaxation, 128 runs (169 atoms): 93 to 1,081 s each on 16 vCPUs (AMD EPYC, Intel Xeon).", "HSE06 single point, 4 runs (169 atoms): 486 to 819 s each on 16 vCPUs (AMD EPYC, Intel Xeon)."]}